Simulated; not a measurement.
{"formula": "SrCa7Mg5", "space_group": "Imm2", "property": "relaxed structure and formation energy", "method": {"name": "r²SCAN", "program": "dft", "known_error": "On alloys and other crystals with few anions or none in our tests, it missed measured formation enthalpies by 0.05 eV per atom and volumes by 1.5% on average. Its competing phases and elements may have used any of our builds. Put on one zero, their energies agreed within 0.13 meV per atom in nine of ten, but about one magnetic run in fifty ended in another state."}, "notes": ["A learned potential took the relaxation's first steps, and DFT finished it. No distortion of lower symmetry was looked for, except any that an order of spins or orbitals brings, so the crystal may be unstable against one.", "The hull is built from a list of measured and predicted phases of these elements, in the same method. Most of those were relaxed by a learned potential and then loosely by DFT, which in a few left the potential's cell as it was.", "The states at the Fermi level are averaged over about 0.1 eV.", "A label such as Ca1 counts that element's sites, in the structure's order.", "The formation energy is relative to fcc Sr (ferromagnetic in r²SCAN, unlike the real metal; the moments lower that metal by about 8 meV per Sr atom), fcc Ca and hcp Mg.", "Our list of phases has no other structure of this formula, so none was compared."], "structure": {"cell": {"a": 6.698, "b": 11.603, "c": 11.855}, "sites": [["Sr", "2a", 0, 0, 0], ["Ca", "2a", 0, 0, 0.3354], ["Ca", "2a", 0, 0, 0.6491], ["Ca", "2b", 0, 0.5, 0.2612], ["Ca", "4d", 0, 0.3031, 0.4944], ["Ca", "4d", 0, 0.3443, 0.9809], ["Mg", "2b", 0, 0.5, 0.7152], ["Mg", "8e", 0.2491, 0.2427, 0.2379]], "relaxed_in": "r²SCAN", "before_relaxation": {"source": "a calculated one from the Alexandria database", "space_group": "Imm2", "cell": {"a": 6.7, "b": 11.558, "c": 11.801}, "sites": [["Sr", "2a", 0, 0, 0], ["Ca", "2a", 0, 0, 0.3372], ["Ca", "2a", 0, 0, 0.6482], ["Ca", "2b", 0, 0.5, 0.2624], ["Ca", "4d", 0, 0.3026, 0.4966], ["Ca", "4d", 0, 0.3445, 0.9831], ["Mg", "2b", 0, 0.5, 0.7191], ["Mg", "8e", 0.2491, 0.2432, 0.2399]]}}, "values": {"formation_energy_eV_per_atom": -0.026, "energy_above_hull_meV_per_atom": 51, "cohesive_energy_eV_per_atom": 1.94, "band_gap_eV": 0.0, "states_at_fermi_level_per_eV_per_atom": 0.83, "unenhanced_sommerfeld_coefficient_mJ_per_K2_per_mol_of_atoms": 1.96, "density_g_per_cm3": 1.77, "volume_Å3_per_atom": 35.44, "magnetic_order": "none", "dimensions_of_bonding": 3, "is_polar": true, "nearest_neighbours_Å": {"Mg–Mg": 3.29, "Ca–Mg": 3.38, "Sr–Ca": 3.98}, "neighbours": {"Sr": "10 Ca at 3.98 to 4.39 Å and 6 Mg (2 at 4.21 and 4 at 4.32 Å)", "Ca1": "6 Mg (4 at 3.47 and 2 at 3.64 Å), 7 Ca (1 at 3.72, 2 at 3.99 and 4 at 4.18 Å) and 1 Sr at 3.98 Å", "Ca2": "4 Mg at 3.58 Å, 9 Ca at 3.60 to 4.30 Å and 1 Sr at 4.16 Å", "Ca3": "4 Mg at 3.43 Å, 6 Ca (2 at 3.59, 2 at 3.60 and 2 at 3.78 Å) and 2 Sr at 4.39 Å [distorted icosahedron]", "Ca4": "5 Mg (2 at 3.38, 1 at 3.47 and 2 at 3.54 Å), 5 Ca at 3.59 to 3.99 Å and 2 Sr at 4.05 Å", "Ca5": "5 Mg (2 at 3.48, 1 at 3.63 and 2 at 3.67 Å), 8 Ca at 3.61 to 4.30 Å and 1 Sr at 4.00 Å", "Mg1": "4 Mg at 3.29 Å, 6 Ca (2 at 3.47, 2 at 3.63 and 2 at 3.64 Å) and 2 Sr at 4.21 Å [distorted icosahedron]", "Mg2": "3 Mg (1 at 3.29, 1 at 3.34 and 1 at 3.36 Å) and 7 Ca at 3.38 to 3.67 Å"}, "lowest_mixture_of_other_formulas": [{"formula": "CaMg2", "space_group": "P6_3/mmc", "share_of_atoms": 0.577, "formation_energy_eV_per_atom": -0.131, "structure_is_from": "the Materials Project"}, {"formula": "Ca", "share_of_atoms": 0.308}, {"formula": "Sr2Ca", "space_group": "P-3m1", "share_of_atoms": 0.115, "formation_energy_eV_per_atom": -0.01, "structure_is_from": "our own calculations"}], "energy_above_that_mixture_meV_per_atom": 51}, "notes_on_the_results": {"notes": ["No lower state came from starting with parallel or opposed spins. The first, coarse run had moments, which died in the relaxation."]}, "run_times": {"relaxation_and_ground_state": ["The learned potential PET-MAD, first guess at the structure, which DFT may not use (13 atoms): 19 s on 4 vCPUs (AMD EPYC).", "r²SCAN single point, 2 runs (13 atoms): 25 s (81 k-points, light settings) and 81 s (24 k-points, spin-polarised) on 4 vCPUs (Intel Xeon).", "r²SCAN single point, 11 runs (13 atoms, 81 k-points, spin-polarised, light settings): 12 to 43 s each on 16 vCPUs, summing to 5.5 min.", "r²SCAN relaxation, 2 runs (13 atoms): 24 s (180 k-points, 4 steps) and 51 s (96 k-points, spin-polarised, 5 steps) on 16 vCPUs.", "r²SCAN single point with band energies (13 atoms, 96 k-points, bands at 108 k-points): 30 s on 16 vCPUs (Intel Xeon).", "Together these used 2.1 vCPU-hours."]}}